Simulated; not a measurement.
{"formula": "C12H14N2O2S2", "space_group": "P-1", "property": "refractive index and optical absorption", "method": {"name": "r²SCAN+rVV10 by independent particles, moved to HSE06's gap, without excitons, local fields, phonons or spin–orbit coupling", "program": "dft", "known_error": "In our tests on three crystals of molecules or rare-gas atoms the refractive index was 6 to 9% too high, partly because their relaxed cells are denser than the measured ones."}, "notes": ["Local fields, which are strong in a molecule or a molecular ion, would lower the index most along its bonds, and can halve the birefringence, though they hardly changed a carbonate's.", "The onsets rest on HSE06's gap, which is too narrow in such crystals, and leave out excitons, which lower a real edge and so take back much of that error, or reverse it. In our two tests, that gap lay 0.3 and 0.4 eV above the measured edge of absorption.", "Coordinates of k are in the reciprocal axes of the conventional cell.", "The remaining notes are on the crystal's structure and ground state.", "In a crystal of molecules, the gap in r²SCAN+rVV10 was typically 35 to 45% narrower than by G₀W₀ in our tests."], "values": {"refractive_index_at_long_wavelengths": 1.82, "electronic_permittivity": 3.32, "refractive_index_at_589_nm": 1.89, "refractive_index_at_589_nm_by_polarisation": {"at 32° from b": 1.75, "at 21° from c": 1.89, "at 14° from a": 2.01}, "birefringence_at_long_wavelengths": 0.195, "birefringence_at_589_nm": 0.252, "abbe_number": 16, "onset_of_direct_absorption_at_1_per_μm_eV": 3.71, "onset_above_band_gap_eV": 0.01, "onset_of_direct_absorption_at_10_per_μm_eV": 3.75, "direct_absorption_at_589_nm_per_μm": 0, "efficiency_of_an_ideal_solar_cell_0.5_μm_thick_by_direct_absorption_percent": 0.5}, "structure": {"cell": {"a": 7.213, "b": 8.005, "c": 11.016, "alpha": 93.04, "beta": 94.95, "gamma": 101.7}, "sites": [["C", "2i", 0.0034, 0.3122, 0.3751], ["C", "2i", 0.0912, 0.3966, 0.2692], ["C", "2i", 0.1145, 0.2095, 0.5603], ["C", "2i", 0.1843, 0.364, 0.9458], ["C", "2i", 0.2445, 0.537, 0.9915], ["C", "2i", 0.2418, 0.1596, 0.77], ["C", "2i", 0.2567, 0.3301, 0.8383], ["C", "2i", 0.2766, 0.1802, 0.6382], ["C", "2i", 0.3615, 0.6322, 0.9181], ["C", "2i", 0.4435, 0.9187, 0.2031], ["C", "2i", 0.4546, 0.1855, 0.6043], ["C", "2i", 0.4756, 0.7736, 0.5165], ["H", "2i", 0.0201, 0.5826, 0.7981], ["H", "2i", 0.0785, 0.6089, 0.5771], ["H", "2i", 0.0897, 0.8123, 0.6522], ["H", "2i", 0.0909, 0.2674, 0.9898], ["H", "2i", 0.0994, 0.0832, 0.7766], ["H", "2i", 0.1833, 0.5202, 0.2995], ["H", "2i", 0.1757, 0.3164, 0.2256], ["H", "2i", 0.2019, 0.5903, 0.0743], ["H", "2i", 0.2743, 0.8465, 0.3377], ["H", "2i", 0.3551, 0.0273, 0.9122], ["H", "2i", 0.3504, 0.8269, 0.5287], ["H", "2i", 0.4304, 0.7656, 0.9305], ["H", "2i", 0.4343, 0.6346, 0.5201], ["H", "2i", 0.4147, 0.1807, 0.4085], ["O", "2i", 0.0501, 0.8291, 0.4137], ["O", "2i", 0.1595, 0.2864, 0.4591], ["N", "2i", 0.3792, 0.0664, 0.827], ["N", "2i", 0.4072, 0.8495, 0.3116], ["S", "2i", 0.2713, 0.988, 0.1194], ["S", "2i", 0.3983, 0.5123, 0.793]], "relaxed_in": "r²SCAN+rVV10", "starting_structure": "a measured one from the Crystallography Open Database"}, "ground_state": {"method": "r²SCAN+rVV10", "program": "dft", "energy_above_hull_meV_per_atom": 181, "magnetic_order": "none"}, "notes_on_the_results": {"notes": ["Every transition is moved up by 0.74 eV, which makes the least direct gap 3.71 eV, as in HSE06. That is also its band gap, to within 0.02 eV.", "The transition across r²SCAN+rVV10's least direct gap, at a point near k = (0.03, −0.39, 0.26), is weak: its Kane energy 2|p|²/m is 0.52 eV, as a mean over polarisations. The first transition at that point whose mean Kane energy is 1 eV or more lies 1.97 eV higher. But absorption is strong just above that gap, so the transition across the least direct gap doesn't describe the edge.", "Some polarisation reaches 1 per μm at 3.71 eV, and at 4.01 eV all of them do, a spread of 0.30 eV. The first polarisation lies at 31° from a and the last at 53° from c, 84° apart.", "Up to 11 eV, the mean ε₂, smoothed by 0.1 eV, has peaks of 3.5 at 3.9 eV, 2.7 at 6.3 eV, 2.0 at 7.4 eV and 2.8 at 10.4 eV.", "The remaining notes are on the crystal's structure and ground state.", "Its volume ends 7% smaller than in the measured structure from which it began. The calculation leaves out thermal and zero-point expansion.", "Another structure of this formula, in space group P-1 too, made of separate C₆H₇ONS molecules, lies 29 meV per atom below the crystal."]}, "run_times": {"this_property": ["HSE06 single point with band energies (64 atoms, 18 k-points, bands at 8 k-points): 43 s on 32 vCPUs (Intel Xeon).", "r²SCAN+rVV10 single point with independent-particle optics (64 atoms, 32 k-points, 248 bands, k·p interpolation between the k-points): 36 s on 16 vCPUs (AMD EPYC).", "r²SCAN+rVV10 single point with independent-particle optics (64 atoms, 32 k-points, 1 k-point for the optics, 89 empty bands): 38 s on 16 vCPUs (Intel Xeon).", "Together these used 43 vCPU-minutes."]}}